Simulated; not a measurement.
{"material": "amorphous Ge₅S₇₁Se₂₄", "family": "infrared chalcogenide glasses", "design": {"base": "S", "second": "Se", "second_percent": 24, "third": "Ge", "third_percent": 5, "fourth": null, "fourth_percent": 0}, "nominal_atomic_percent": {"Ge": 5.0, "S": 71.0, "Se": 24.0}, "method": "One cell of this glass, which learned potentials quenched from the melt and DFT then relaxed. One cell's values scatter about the glass's. The melts were cooled under a load, which was chosen to bring six trial glasses near their measured densities. So fast a quench leaves more disorder than a real glass has, and the composition may really crystallise or unmix. VASP then calculated the cells in r²SCAN+rVV10 at one k-point, without spin. A learned potential proposes how the ions follow a strain or a field, and directions in which it slides are pinned. That can leave one cell's modulus a fifth too high. The moduli are Voigt's averages, an upper bound. Neighbours are counted within 0.4 Å of the sum of their covalent radii but not across four-membered rings, and their means are over the atoms. The mean bond length averages each kind of bond's median. The formation energy is from the elements' crystals and molecules, with no correction. The electrons' responses are plain r²SCAN's. The spectrum is of independent electrons on a finer mesh, with the empty bands raised by HSE06's shift. Tauc's line is fitted where α is 100,000 to 400,000 per cm. The index is at 1550 nm, from that spectrum alone. The index leaves out the defects' absorption, below the Tauc gap or under 0.25 eV in r²SCAN. A nearly gapless cell's index can be a fifth from the others'.", "check_against_measurements": {"summary": "Against measurements on chalcogenide films and glasses, this method's mean error, and its root-mean-square error in a change, were: density 3% low and 4% (32 cases, and 1 with no value); Young's modulus 14% low and 20% (32 cases); index 7% high and 11% (18 cases); dielectric constant κ 4% high and 24% (8 cases, and 2 with no value); Tauc gap 22% low and 29% (27 cases). Over amorphous materials of all sorts, they were 1% high and 2% for 50 bond lengths, and 1% high and 13% for 53 coordination numbers. Between like materials the Tauc gap did no better than predicting no change. There were too few cases to judge dielectric constant κ. No formation energy or thermal conductivity was compared.", "properties": {"density": {"bar": "met", "least_change_taken_as_resolved": "10%"}, "Young's modulus": {"bar": "missed, with an error in a change of 20%, against a bar of 13% and 44% for predicting no change", "least_change_taken_as_resolved": "22%"}, "refractive index": {"bar": "missed, with an error in a change of 11%, against a bar of 3.5% and 22% for predicting no change", "least_change_taken_as_resolved": "13%"}, "mean bond length": {"bar": "missed, with an error in a change of 2.7% among films, against a bar of 2% and 22% for predicting no change", "least_change_taken_as_resolved": "4%"}, "mean coordination number": {"bar": "missed, with an error in a change of 13% (15% among films), against a bar of 10% and 69% for predicting no change", "least_change_taken_as_resolved": "17%"}}, "failed": {"Tauc gap, between like materials": "an error in a change of 29%, against a bar of 9% and 24% for predicting no change"}}, "atoms_in_the_cell": {"Ge": 5, "S": 71, "Se": 24}, "density_g_per_cm3": 2.652, "youngs_modulus_gpa": 10.992, "mean_coordination": 2.1, "mean_bond_length_angstrom": 2.16, "formation_energy_ev_per_atom": 0.027, "static_dielectric_constant": 5.152, "refractive_index": 2.144, "tauc_gap_ev": 2.297, "bulk_modulus_gpa": 8.93, "shear_modulus_gpa": 4.244, "electronic_dielectric_constant": 4.727, "hse06_gap_between_levels_at_gamma_ev": 2.69, "failures": [], "structure_from_the_learned_potential": {"cubic_cell_side_angstrom": 14.108, "positions_angstrom": {"Ge": [[6.575, 10.522, 4.125], [3.803, 5.616, 7.278], [4.061, 9.732, 2.925], [2.975, 7.52, 5.265], [1.591, 8.461, 0.812]], "S": [[5.468, 1.764, 2.889], [4.022, 13.982, 7.016], [4.844, 4.208, 14.063], [9.978, 9.01, 0.761], [5.777, 3.235, 12.468], [4.441, 10.804, 4.846], [8.003, 11.117, 9.67], [8.382, 11.161, 13.021], [3.196, 12.334, 12.975], [11.504, 13.819, 2.476], [12.831, 1.653, 12.241], [4.866, 11.864, 11.901], [1.931, 2.066, 10.339], [2.939, 5.213, 9.291], [9.859, 8.494, 8.278], [8.89, 14.017, 11.166], [3.828, 1.972, 9.542], [12.224, 3.228, 1.538], [2.905, 4.65, 13.578], [7.485, 8.795, 5.252], [1.486, 10.163, 7.106], [7.922, 4.037, 4.212], [1.774, 13.387, 11.93], [12.397, 7.189, 6.221], [13.981, 5.699, 0.421], [2.436, 3.308, 2.893], [12.375, 6.033, 11.275], [4.091, 14.091, 9.043], [4.363, 7.747, 6.986], [14.027, 2.397, 7.421], [9.744, 13.034, 1.797], [13.149, 3.963, 6.49], [2.229, 10.356, 1.843], [3.754, 13.32, 2.096], [6.034, 10.174, 1.973], [7.586, 6.804, 13.633], [13.216, 2.943, 3.25], [4.412, 3.159, 3.832], [0.198, 9.37, 8.458], [9.137, 1.42, 9.823], [7.174, 5.328, 7.26], [6.897, 0.357, 13.77], [1.888, 0.08, 2.179], [12.492, 13.711, 5.842], [6.688, 10.148, 8.503], [8.709, 0.882, 12.988], [2.774, 6.41, 12.502], [3.364, 8.042, 13.589], [1.08, 6.032, 9.278], [12.039, 6.904, 4.212], [8.859, 5.239, 13.628], [10.305, 10.523, 13.536], [9.291, 3.908, 2.714], [11.144, 8.875, 9.809], [7.806, 9.969, 11.503], [12.135, 5.281, 1.12], [5.51, 4.157, 7.105], [2.271, 1.984, 1.413], [8.151, 13.611, 2.933], [3.967, 7.529, 3.259], [5.463, 1.218, 12.549], [12.379, 8.656, 3.232], [4.838, 14.034, 3.665], [2.058, 1.319, 12.222], [7.215, 7.088, 10.165], [4.195, 10.33, 10.64], [11.191, 2.857, 12.179], [7.435, 0.571, 7.019], [2.341, 5.401, 5.602], [4.763, 10.939, 8.8], [13.559, 11.138, 11.321]], "Se": [[1.178, 6.482, 2.075], [11.713, 3.253, 4.977], [9.351, 1.164, 6.2], [8.175, 3.538, 0.82], [8.224, 7.495, 3.654], [13.883, 11.189, 13.509], [12.385, 12.451, 4.015], [10.575, 6.612, 7.331], [7.242, 1.877, 8.843], [12.756, 0.397, 10.412], [6.105, 6.539, 11.95], [10.792, 13.548, 7.159], [1.224, 8.155, 9.991], [8.141, 12.236, 4.666], [1.188, 9.093, 5.201], [10.751, 7.511, 11.524], [13.599, 8.895, 13.913], [8.003, 5.195, 9.289], [6.635, 5.745, 3.661], [1.904, 13.753, 6.36], [11.808, 12.413, 10.967], [11.521, 4.21, 10.426], [1.352, 1.805, 5.741], [10.514, 9.787, 2.791]]}}, "structure_relaxed_by_dft": {"cubic_cell_side_angstrom": 14.161, "positions_angstrom": {"Ge": [[6.511, 10.508, 4.236], [3.955, 5.563, 7.29], [4.007, 9.719, 2.951], [3.027, 7.459, 5.261], [1.615, 8.437, 0.769]], "S": [[5.05, 1.68, 2.546], [3.907, 14.022, 7.021], [4.996, 4.148, 14.088], [10.124, 8.961, 0.626], [5.9, 3.275, 12.428], [4.35, 10.665, 4.947], [8.132, 11.11, 9.674], [8.581, 11.19, 13.014], [3.732, 12.508, 13.254], [11.11, 13.617, 2.204], [13.09, 1.789, 12.235], [5.14, 11.97, 11.896], [2.085, 1.95, 10.493], [3.124, 5.191, 9.341], [9.911, 8.59, 8.25], [9.132, 14.085, 11.185], [3.923, 1.921, 9.585], [12.126, 3.335, 1.714], [3.03, 4.588, 13.732], [7.622, 8.779, 5.216], [1.558, 10.076, 7.136], [7.691, 3.985, 4.135], [2.098, 13.496, 12.473], [12.456, 7.309, 6.187], [13.949, 5.703, 0.414], [2.189, 3.386, 3.011], [12.532, 6.138, 11.187], [4.205, 14.114, 9.031], [4.482, 7.703, 6.929], [14.041, 2.593, 7.644], [9.296, 12.777, 1.802], [13.231, 4.149, 6.647], [2.19, 10.341, 1.828], [3.045, 13.335, 2.406], [6.007, 10.229, 2.063], [7.581, 6.814, 13.707], [13.067, 3.004, 3.458], [4.313, 3.196, 3.577], [0.319, 9.259, 8.525], [9.316, 1.465, 9.845], [7.322, 5.348, 7.283], [7.126, 0.43, 13.765], [1.337, 0.247, 2.676], [12.339, 13.992, 5.442], [6.756, 10.143, 8.565], [8.982, 0.879, 13.0], [2.827, 6.322, 12.635], [3.444, 7.987, 13.664], [1.246, 5.958, 9.33], [12.128, 6.979, 4.188], [8.949, 5.316, 13.74], [10.493, 10.546, 13.534], [9.217, 3.838, 2.795], [11.213, 8.984, 9.782], [7.989, 9.978, 11.512], [12.122, 5.358, 1.214], [5.685, 4.125, 7.089], [1.773, 2.04, 1.634], [7.821, 13.567, 2.955], [3.892, 7.486, 3.185], [5.72, 1.235, 12.51], [12.445, 8.739, 3.196], [4.478, 14.118, 3.616], [2.35, 1.394, 12.438], [7.207, 7.128, 10.21], [4.321, 10.405, 10.744], [11.44, 2.988, 12.196], [7.412, 0.593, 7.151], [2.429, 5.336, 5.665], [4.866, 10.977, 8.88], [13.799, 11.265, 11.249]], "Se": [[1.184, 6.466, 2.008], [11.672, 3.428, 5.228], [9.164, 1.312, 6.072], [8.33, 3.522, 0.774], [8.102, 7.48, 3.515], [0.107, 11.176, 13.398], [12.049, 12.459, 3.879], [10.627, 6.721, 7.304], [7.386, 1.936, 8.943], [12.935, 0.441, 10.482], [6.143, 6.512, 12.011], [10.84, 14.0, 7.017], [1.421, 8.084, 10.019], [7.852, 12.39, 4.826], [1.227, 9.013, 5.231], [10.887, 7.591, 11.466], [13.751, 8.891, 13.806], [8.108, 5.285, 9.329], [6.506, 5.752, 3.521], [1.739, 13.821, 6.566], [11.996, 12.522, 11.076], [11.648, 4.278, 10.405], [1.215, 1.833, 5.957], [10.525, 9.71, 2.68]]}}, "run_times": ["melt and quench on a learned NEP in LAMMPS, and an anneal on PET-MAD-S 1.6, 6 runs (100 atoms): 1,239 to 1,314 s each on 4 vCPUs (AMD EPYC).", "r²SCAN+rVV10 relaxation in VASP, 6 runs (100 atoms): 694 to 5,906 s each on 16 vCPUs (AMD EPYC, Intel Xeon).", "r²SCAN response to a field in VASP, 3 runs (100 atoms): 1,392 to 2,053 s each on 16 vCPUs (AMD EPYC).", "r²SCAN+rVV10 force constants in VASP, 3 runs (100 atoms): 490 to 760 s each on 16 vCPUs (AMD EPYC, Intel Xeon).", "r²SCAN+rVV10 elastic constants in VASP, 5 runs (100 atoms): 731 to 6,414 s each on 16 vCPUs (AMD EPYC).", "HSE06 levels in VASP, 4 runs (100 atoms): 164 to 1,217 s each on 16 vCPUs (AMD EPYC, Intel Xeon).", "r²SCAN optical spectrum in VASP, 4 runs (100 atoms): 669 to 2,132 s each on 16 vCPUs (AMD EPYC).", "r²SCAN+rVV10 elastic constants in VASP, with no result: 922 s on 16 vCPUs (Intel Xeon).", "r²SCAN response to a field in VASP, with no result: 651 s on 16 vCPUs (Intel Xeon)."]}